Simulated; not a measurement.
{"formula": "Cu2ZnSiTe4", "space_group": "I-42m", "property": "lattice thermal conductivity", "of": {"temperature_K": 300}, "method": {"name": "the phonons' Boltzmann equation with three-phonon, four-phonon and isotope scattering, and wave-like tunnelling between branches, on forces from r²SCAN+rVV10", "program": "The DFT code, phono3py 4.13 and FourPhonon 1.3, with our own scripts for the force constants", "known_error": "In our test of r²SCAN near 300 K on 44 crystals that are bonded in three dimensions, it lay typically 13% above single crystals' measured values and 50% above polycrystals', and one in ten was off by a factor of 2."}, "notes": ["The crystal is taken as perfectly ordered, and any mixing of its elements on one kind of site, as in a solid solution, would usually lower the conductivity, and greatly if their masses differ widely.", "The conductivity is a mean over directions, for the perfect lattice as it is at 0 K, whether or not that survives to this temperature.", "The force constants were fitted to the forces in 140 randomly displaced supercells, with Born charges found by perturbation theory with r²SCAN.", "The strongest bonds set the cubic forces' share, which says little of a loosely held atom.", "The carriers' medians are weighted by the heat that each mode carries, and that of the free path needn't be the product of the other two. These medians follow whichever modes still carry the heat, so more scattering can raise them.", "Branches are counted from the lowest at each wavevector.", "The phonons' mesh has 1,210 wavevectors, and a listed mode's share of the heat is that of all its equivalent wavevectors together. The modes nearest Γ also stand for the longer waves that the mesh misses, so their shares, and those of the lowest frequencies, depend on the mesh. The four-phonon rates are sampled at random, so the lifetime and share of a mode that is scattered mostly that way can be far off.", "Tunnelling between branches is in the conductivity, and is left out of the shares of the heat and of the medians. Tunnelling isn't calculated again for any figure in grains, with one isotope or without four-phonon scattering.", "The grains' walls are taken to scatter every phonon.", "Wavevectors q are in the reciprocal axes of the conventional cell.", "The values leave out spin–orbit coupling.", "The remaining notes are on the crystal's structure and ground state.", "r²SCAN+rVV10 puts Cu's and Ag's filled d levels too high, so such a compound's gap is typically 0.6 to 1.1 eV too narrow, and can close.", "With spin–orbit coupling a gap in r²SCAN+rVV10 is usually too narrow, so it needn't be nearer the real one than the gap without."], "structure": {"cell": {"a": 5.948, "c": 11.838}, "sites": [["Cu", "4d", 0, 0.5, 0.25], ["Zn", "2a", 0, 0, 0], ["Si", "2b", 0, 0, 0.5], ["Te", "8i", 0.2423, 0.2423, 0.3703]], "relaxed_in": "r²SCAN+rVV10", "starting_structure": "a calculated one from the Materials Project"}, "values": {"conductivity_W_per_m_K": 9.4, "conductivity_by_axis_W_per_m_K": {"a": 10, "b": 10, "c": 8.1}, "isotopically_pure_conductivity_W_per_m_K": 9.6, "conductivity_in_100_nm_grains_W_per_m_K": 4.2, "lattice_thermal_diffusivity_mm2_per_s": 6.2, "isochoric_heat_capacity_MJ_per_m3_K": 1.5, "heat_carriers": {"median_free_path_nm": 150, "median_speed_km_per_s": 2.1, "median_lifetime_ps": 74, "percent_of_heat_capacity_that_carries_half_the_heat": 1.0}, "frequency_below_which_heat_is_carried_cm-1": {"50%": 35, "90%": 77}, "percent_of_heat_by_frequency_cm-1": {"0 to 20": 22, "20 to 30": 15, "30 to 40": 22, "40 to 50": 15, "50 to 60": 6, "60 to 70": 6, "70 to 80": 6, "80 to 90": 2, "90 to 100": 2, "over 100": 4}, "percent_of_heat_by_branch": {"1": 29, "2": 25, "3": 23, "4": 2, "5": 3, "6": 5, "7 to 24": 12}, "modes_that_carry_the_most_heat": [{"branch": 3, "at": "q = (1/11, 0, 0)", "equivalent_wavevectors": 4, "frequency_cm-1": 19, "speed_km_per_s": 3.8, "lifetime_ps": 270, "percent_of_heat": 4.7}, {"branch": 3, "at": "q = (1/11, 0, 1/5)", "equivalent_wavevectors": 8, "frequency_cm-1": 31, "speed_km_per_s": 4.0, "lifetime_ps": 130, "percent_of_heat": 4.5}, {"branch": 1, "at": "q = (1/11, 0, 0)", "equivalent_wavevectors": 4, "frequency_cm-1": 12, "speed_km_per_s": 2.5, "lifetime_ps": 380, "percent_of_heat": 2.8}, {"branch": 2, "at": "q = (1/11, 0, 0)", "equivalent_wavevectors": 4, "frequency_cm-1": 13, "speed_km_per_s": 2.4, "lifetime_ps": 350, "percent_of_heat": 2.6}, {"branch": 3, "at": "q = (1/11, 1/11, 0)", "equivalent_wavevectors": 4, "frequency_cm-1": 30, "speed_km_per_s": 4.0, "lifetime_ps": 140, "percent_of_heat": 2.5}, {"branch": 1, "at": "q = (1/11, 0, 1/5)", "equivalent_wavevectors": 8, "frequency_cm-1": 13, "speed_km_per_s": 1.7, "lifetime_ps": 340, "percent_of_heat": 2.2}, {"branch": 3, "at": "q = (1/11, 1/11, 1/5)", "equivalent_wavevectors": 8, "frequency_cm-1": 39, "speed_km_per_s": 4.1, "lifetime_ps": 62, "percent_of_heat": 2.0}, {"branch": 3, "at": "q = (0, 0, 1/5)", "equivalent_wavevectors": 2, "frequency_cm-1": 21, "speed_km_per_s": 3.8, "lifetime_ps": 200, "percent_of_heat": 2.0}], "heat_capacity_weighted_anharmonic_linewidth_percent_of_frequency": 1.1, "cubic_forces_at_classical_thermal_displacements_percent_of_harmonic": 21, "four_phonon_percent_of_heat_carrying_phonons_scattering": 16, "tunnelling_percent_of_conductivity": 1}, "ground_state": {"method": "r²SCAN+rVV10", "program": "dft", "energy_above_hull_meV_per_atom": 9, "magnetic_order": "none"}, "notes_on_the_results": {"notes": ["The conductivity would be 22% higher without four-phonon scattering, and 1% lower in the relaxation-time approximation.", "Our own correction for the longest sound waves, which phono3py's mesh samples poorly, gives 12% of the conductivity.", "A separate calculation of its harmonic spectrum, by frozen waves, found no imaginary mode at its own wavevectors."]}, "run_times": {"this_property": ["Drawing of randomly displaced supercells: 1 s on 4 vCPUs (Intel Xeon).", "r²SCAN+rVV10 single point, 116 runs: from 19 s (24 atoms, 18 k-points) to 77 s (40 atoms, 6 k-points) on 16 vCPUs, summing to 73 min.", "r²SCAN+rVV10 single point, 28 runs (24 atoms): from 43 s (9 k-points) to 2.2 min (12 k-points) on 4 vCPUs (AMD EPYC), summing to 35 min.", "r²SCAN DFPT permittivity and Born charges with their ground state (8 atoms, 200 k-points, 1,344-point k-mesh for the field's response in a reduced basis): 8.1 min on 16 vCPUs (AMD EPYC).", "phono3py and FourPhonon, phonon Boltzmann transport with three-phonon scattering and randomly sampled four-phonon processes, after a fit of force constants to given forces (8 atoms, 1,210 three-phonon q-points): 2.6 min on 16 vCPUs (AMD EPYC).", "Together these used 25 vCPU-hours."]}}